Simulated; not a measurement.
{"formula": "SrYSi2", "space_group": "Amm2", "property": "orbital make-up of the electronic states", "method": {"name": "r²SCAN, with Löwdin's projections of the states", "program": "our DFT code", "known_error": "In our tests on 61 crystals, our DFT code and VASP agreed within 0.05 eV on a centre and 1 point on a share nine times in ten, but another choice of orbitals often changes a share by 10 to 60% of itself, and typically moves a centre by 0.1 eV, or by 0.3 for an early metal's d and 0.7 for a metal's p."}, "notes": ["Our DFT code projects the states on free atoms' orbitals, made orthogonal by Löwdin's method, and our own script averages over energy, so counts and shares are approximate.", "A shell's centre is the mean energy of the middle 80% of its filled states, over all its element's atoms, and its marks are the means around their 10% and 90% points. Its count includes its share of the bonds, so a formally empty shell has one too.", "Energies are from the Fermi level, and states are counted down to −17 eV. A shell may have gaps between its marks, so its centre is a mean and needn't be a level. Weight in a distant band can pull a mark far out, and the centre too.", "Densities of states are of both spins, and are converged to about 5%, except beside narrow peaks and in dips. Those at the Fermi level are averaged over about 0.1 eV, so beside a steep edge they take in its tail.", "The rest of the states lies in shells that aren't named, such as most elements' outer s, or in no orbital, as between the atoms. Most metals' empty p shells aren't projected on, so their neighbours' counts and shares take in part of that weight.", "The empty d shell of Sr is projected on for the shares, and not for the counts.", "The d shells of Sr and Y are wide enough to take in part of the neighbours' states, so their weight in the filled states and at the Fermi level can be too high."], "caution": "The crystal's structure or ground state is in some doubt; see the notes after the results.", "values": {"filled_shells": {"Y 4d": {"electrons_per_atom": 2.2, "centre_eV": -1.82, "lower_mark_eV": -6.4, "upper_mark_eV": -0.1}, "Si 3p": {"electrons_per_atom": 3.2, "centre_eV": -2.74, "lower_mark_eV": -6.2, "upper_mark_eV": -1.1}}, "states_at_the_fermi_level_per_eV_per_atom": 0.43, "mean_states_per_eV_per_atom_in_ranges_from_the_fermi_level": {"−1.5 to 0 eV": 0.44, "−0.3 to 0 eV": 0.67, "0 to 0.3 eV": 0.31, "0 to 1.5 eV": 0.51}, "shares_at_the_fermi_level_percent": {"Y 4d": 46, "Sr 4d": 26, "Si 3p": 18, "the rest": 9}, "states_at_the_fermi_level_per_eV_per_atom_of_its_element": {"Sr 4d": 0.46, "Y 4d": 0.8, "Si 3p": 0.16}}, "structure": {"cell": {"a": 3.908, "b": 4.477, "c": 11.213}, "sites": [["Sr", "2a", 0, 0, 0], ["Y", "2b", 0.5, 0, 0.2801], ["Si", "2a", 0, 0, 0.7209], ["Si", "2b", 0.5, 0, 0.5868]], "relaxed_in": "r²SCAN", "starting_structure": "a calculated one from the Open Quantum Materials Database"}, "ground_state": {"method": "r²SCAN", "program": "our DFT code", "energy_above_hull_meV_per_atom": 103, "magnetic_order": "antiferromagnetic"}, "notes_on_the_results": {"notes": ["Within 1.5 eV of the Fermi level the density of states, per eV and atom and averaged over about 0.1 eV, is highest (0.74) at −0.15 eV. It stays above half of that from −0.42 to +0.03 eV. Within 1.5 eV of the Fermi level it is lowest (0.24) at −0.75 eV.", "The remaining notes are on the crystal's structure and ground state.", "Only some starts reach its moments, and DFT often gives such a metal moments that the real one lacks, so this one's may not be real."]}, "run_times": {"this_property": ["Our DFT code, r²SCAN single point with density of states, 4 runs (8 atoms, 288 k-points, 1,530-point k-mesh for the density of states, spin-polarised): 43 to 98 s each on 16 vCPUs (Intel Xeon), summing to 4.3 min.", "Of these, the runs added for the analysis of the shells (methods run: r²SCAN) used 38 vCPU-minutes.", "Of these, the runs added for the analysis of the Fermi level (methods run: r²SCAN) used 31 vCPU-minutes.", "A calculation may also rest on runs that weren't added for it."]}}